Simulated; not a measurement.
{"formula": "TiFeRh6", "space_group": "P4/mmm", "property": "relaxed structure and formation energy", "method": {"name": "r²SCAN", "program": "dft", "known_error": "On magnetic metals in our tests, it missed measured formation enthalpies by 0.08 eV per atom and volumes by 2% on average. Its competing phases and elements may have used any of our builds. Put on one zero, their energies agreed within 0.13 meV per atom in nine of ten, but about one magnetic run in fifty ended in another state."}, "notes": ["A learned potential took the relaxation's first steps, and DFT finished it. No distortion of lower symmetry was looked for, except any that an order of spins or orbitals brings, so the crystal may be unstable against one.", "The hull is built from a list of measured and predicted phases of these elements, in the same method. Most of those were relaxed by a learned potential and then loosely by DFT, which in a few left the potential's cell as it was.", "In our tests the cohesive energies of 22 transition metals missed by 0.4 eV per atom on average, and a compound carries its elements' errors in proportion.", "The states at the Fermi level are averaged over about 0.1 eV.", "A label such as Rh1 counts that element's sites, in the structure's order.", "The formation energy is relative to ω-Ti (lower in r²SCAN than its usual form), ferromagnetic bcc Fe and fcc Rh.", "Our list of phases has no other structure of this formula, so none was compared.", "r²SCAN puts the magnetic metals Cr, Fe and Co too low in energy beside many of their compounds, so one that has been made can seem unstable, most of all where that element is among its competing phases. In our tests, the formation energies of CoSb, Co₂P, Zr₂Co, HfCo₂, FeGe, FeSi and Cr₃Si lay about 0.1 to 0.2 eV per atom above measured ones, but those of Pt's alloys with Cr or Fe (CrPt₃, FePt, FePt₃ and Fe₃Pt) lay about as far below.", "r²SCAN can give a metal moments that are too large, or that the real one lacks, and can choose the wrong order."], "structure": {"cell": {"a": 5.371, "c": 3.803}, "sites": [["Ti", "1a", 0, 0, 0], ["Fe", "1c", 0.5, 0.5, 0], ["Rh", "2f", 0, 0.5, 0], ["Rh", "4k", 0.2528, 0.2528, 0.5]], "relaxed_in": "r²SCAN", "before_relaxation": {"source": "a calculated one from the Alexandria database", "space_group": "P4/mmm", "cell": {"a": 5.413, "c": 3.836}, "sites": [["Ti", "1a", 0, 0, 0], ["Fe", "1c", 0.5, 0.5, 0], ["Rh", "2f", 0, 0.5, 0], ["Rh", "4k", 0.2521, 0.2521, 0.5]]}}, "values": {"formation_energy_eV_per_atom": -0.386, "energy_above_hull_meV_per_atom": 17, "cohesive_energy_eV_per_atom": 5.64, "band_gap_eV": 0.0, "states_at_fermi_level_per_eV_per_atom": 0.75, "unenhanced_sommerfeld_coefficient_mJ_per_K2_per_mol_of_atoms": 1.78, "density_g_per_cm3": 10.92, "volume_Å3_per_atom": 13.71, "magnetic_order": "antiferromagnetic", "kind_of_order_is_decided_in_this_method": true, "net_moment_μB_per_formula_unit": 0.0, "dimensions_of_bonding": 3, "is_polar": false, "nearest_neighbours_Å": {"Rh–Rh": 2.66, "Fe–Rh": 2.67, "Ti–Rh": 2.69}, "neighbours": {"Ti": "12 Rh (4 at 2.69 and 8 at 2.70 Å) [cuboctahedron]", "Fe": "12 Rh (8 at 2.67 and 4 at 2.69 Å) [cuboctahedron]", "Rh1": "2 Ti at 2.69 Å, 2 Fe at 2.69 Å and 8 Rh at 2.69 Å [cuboctahedron]", "Rh2": "8 Rh (2 at 2.66, 4 at 2.69 and 2 at 2.72 Å), 2 Fe at 2.67 Å and 2 Ti at 2.70 Å [cuboctahedron]"}, "shortest_distances_of_other_pairs_Å": {"Ti–Fe": 3.8, "Ti–Ti": 3.8, "Fe–Fe": 3.8}, "lowest_mixture_of_other_formulas": [{"formula": "TiRh7", "space_group": "Fm-3m", "share_of_atoms": 0.5, "formation_energy_eV_per_atom": -0.354, "structure_is_from": "Alexandria"}, {"formula": "FeRh", "space_group": "Pm-3m", "share_of_atoms": 0.25, "formation_energy_eV_per_atom": -0.235, "structure_is_from": "the Materials Project"}, {"formula": "TiRh3", "space_group": "Pm-3m", "share_of_atoms": 0.25, "formation_energy_eV_per_atom": -0.671, "structure_is_from": "the Materials Project"}], "energy_above_that_mixture_meV_per_atom": 17}, "run_times": {"relaxation_and_ground_state": ["The learned potential PET-OMat, first guess at the structure, which DFT may not use (8 atoms): 8 s on 4 vCPUs (AMD EPYC).", "r²SCAN single point, 8 runs: from 7 s (8 atoms, 72 k-points, spin-polarised) to 26 s (8 atoms, 896 k-points, spin-polarised) on 4 vCPUs (AMD EPYC), summing to 2.5 min.", "r²SCAN single point, 3 runs (16 atoms, spin-polarised): from 13 s (216 k-points, light settings) to 24 s (448 k-points) on 16 vCPUs (AMD EPYC), summing to 51 s.", "r²SCAN relaxation, 2 runs (spin-polarised): 11 s (8 atoms, 350 k-points, 6 steps) and 19 s (16 atoms, 180 k-points, 4 steps) on 16 vCPUs (AMD EPYC).", "r²SCAN single point with band energies (16 atoms, 448 k-points, bands at 202 k-points, spin-polarised): 52 s on 16 vCPUs (AMD EPYC).", "Together these used 46 vCPU-minutes."]}}